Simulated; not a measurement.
{"material": "amorphous SiO₂/largely crystalline HfO₂ with an oxide layer of 50% Dy and 50% Hg", "family": "dipole layers between amorphous silica and largely crystalline hafnia", "design": {"dopant": "Hg", "codopant": "Dy", "share": 50}, "added_cations_1e14_per_cm2": {"Dy": 3.63, "Hg": 3.63}, "method": "Learned potentials made this structure. NEP89 quenched the two films, and PET-MAD relaxed them, and then, with every mass set to 25 u, melted the middle of the stack at 5000 K, held it at 3200 K for 4.5 ps, cooled it to 1400 K in 9 ps and then to 100 K, and relaxed it. r²SCAN in our DFT code at 500 eV (PAW, Γ point, dipole correction) then relaxed it for up to 12 steps, towards 0.12 eV/Å. Atoms tagged 0 stayed where the potentials put them, and those tagged 2 moved as one body. The undoped stacks' and crystalline oxides' values were calculated beforehand in our DFT code, with the same PAW files. A threshold shift is the vacuum step of a blank, which is the same stack with a layer of HfO₂, less this stack's. The learned potential is poor for open 4f shells, so it melted Y in place of Dy, and only the DFT relaxation tells the two apart. There Dy is trivalent, with its 4f electrons held in the core, so their levels are left out of the gap.", "check_against_measurements": "This method missed its check: for six elements, differences between mean shifts were 0.32 V off, where 0.25 was allowed and predicting no change gives 0.44. That supports a large change's direction, and not its size. The other quantities are unchecked. Measured with Dy alone, in other stacks: about −0.25 V from a 1 nm cap, of which an unknown share reached the interface (Van Elshocht et al., Journal of Vacuum Science and Technology B 27, 209, 2009). No measured shift was compared for Hg.", "limits": "There is no silicon channel, gate metal or fixed charge, and the layer was put at the interface by hand. The potentials have no explicit long-range electrostatics. PET-MAD's energies favour large dipoles more than r²SCAN's do, so it probably exaggerates differences between layers. The slab's free faces can set its gap. The melt's height is fixed by an assumed volume for each oxide, which the added thickness mostly repeats.", "note": "This is one small glass. Its step scatters from glass to glass by 0.6 to 1.2 V, depending on the layer, so only the mean of many is a prediction. A state's shares are as our DFT code divides it among the atoms, and another division would give other shares.", "caution": "Some of these results are doubtful; see the notes after them.", "zero_of_the_shifts": "The blank only adds HfO₂ to HfO₂, which should shift nothing, yet its vacuum step lies 0.26 ± 0.05 V from that of the stack with no layer, for an unknown cause. So the zero of these shifts is unsure by about that much, and those from the blank were mostly more negative than the measured ones.", "r2SCAN": {"vacuum_step_hafnia_less_silica_eV": -1.681, "slab_gap_eV": 1.673, "highest_filled_state_shares": {"O": 0.88, "Si": 0.04, "Hf": 0.0, "Dy": 0.0, "Hg": 0.08}, "lowest_empty_state_shares": {"O": 0.51, "Si": 0.01, "Hf": 0.02, "Dy": 0.02, "Hg": 0.44}, "threshold_shift_V": -0.174, "largest_force_left_eV_per_angstrom": 1.515, "dopants": {"Dy": {"effective_coordination_number": 5.11, "oxygen_bond_angstrom": 2.257, "share_of_its_oxygens_on_Si": 0.42, "share_of_its_oxygens_on_Hf": 0.58}, "Hg": {"effective_coordination_number": 2.67, "oxygen_bond_angstrom": 2.099, "share_of_its_oxygens_on_Si": 0.5, "share_of_its_oxygens_on_Hf": 0.4}}, "Si_O_Si_bridges": 43, "oxygens_on_one_Si": 10, "O_O_bonds": 0}, "structure_from_the_learned_potentials": {"cell_angstrom": [10.5, 10.5, 29.0], "elements": "O O O O O O O O O O Si O O Si O Si O Si Si Si O O Si O Si Si O O O O O O O O O Si Si Si Si O O O O Si Si Si Si O O O O O O Si O Si Si Si O Si Si O O O Si O O O O O O O Hf O O Hf O O O Hf Hf O Hf O Hf Hf Hf Hf O Hf O O Hf O O O Hf Hf Hf O O O O O O O O O O O O Hf Hf O Hf Hf O O O Hf O O Hf O O O O O Hf O O O O O O Hf O O Hf O O O O Hf O O Dy O O O Dy O Hg O Dy O Hg Hg Dy Hg O O", "tags": "000000101001100110010111001110000001011111110011010100101011101010111111111211222211112211212122112222211112221211221211111121212122122122112222111111111111111111", "positions_angstrom": [[5.554, 1.892, 6.2], [6.562, 4.452, 5.692], [10.26, 9.547, 7.637], [0.335, 1.472, 8.756], [4.855, 10.169, 7.564], [3.696, 0.195, 5.224], [0.816, 4.137, 9.994], [0.95, 10.071, 5.311], [9.941, 6.163, 12.759], [6.982, 8.707, 7.665], [5.445, 3.518, 6.494], [4.106, 7.324, 13.817], [5.076, 9.311, 12.572], [2.313, 3.588, 6.128], [0.058, 5.784, 7.903], [4.247, 6.451, 9.522], [2.039, 6.355, 12.588], [0.138, 5.9, 6.288], [1.889, 1.726, 8.36], [4.987, 6.898, 15.139], [4.656, 7.613, 8.47], [2.776, 5.805, 9.042], [3.644, 6.581, 12.449], [7.845, 4.142, 10.035], [2.177, 0.62, 5.684], [10.296, 10.442, 8.966], [5.787, 3.129, 11.338], [2.393, 9.588, 12.387], [8.334, 2.136, 11.487], [8.821, 9.131, 5.607], [3.919, 3.954, 6.036], [5.776, 3.847, 8.084], [0.394, 7.495, 5.939], [2.238, 0.575, 7.292], [6.264, 9.827, 5.424], [6.257, 9.156, 11.474], [7.304, 8.705, 6.052], [3.791, 10.245, 12.856], [1.096, 5.563, 9.292], [6.624, 7.081, 18.226], [8.854, 0.139, 9.719], [5.664, 5.61, 9.67], [3.949, 7.174, 10.971], [2.854, 1.779, 11.154], [7.601, 5.665, 6.134], [6.919, 4.729, 8.888], [8.625, 0.54, 11.299], [6.949, 7.73, 11.663], [7.612, 5.646, 7.757], [3.139, 3.299, 11.701], [9.173, 5.46, 5.688], [4.899, 4.348, 19.892], [2.057, 3.175, 7.675], [10.387, 9.056, 6.095], [0.811, 9.793, 10.069], [5.102, 0.3, 6.08], [4.607, 3.645, 12.325], [5.566, 8.991, 8.43], [1.447, 1.249, 11.697], [0.886, 10.028, 11.724], [7.377, 3.424, 11.457], [7.103, 7.134, 5.597], [4.566, 5.245, 12.485], [1.957, 2.213, 5.261], [0.613, 6.959, 11.966], [1.336, 4.87, 5.778], [5.776, 9.452, 9.947], [7.57, 4.336, 12.768], [4.076, 0.991, 11.848], [0.633, 6.721, 10.349], [2.954, 1.669, 9.556], [7.305, 10.327, 11.851], [4.885, 2.887, 18.387], [3.105, 4.101, 18.065], [8.383, 6.831, 20.093], [1.348, 7.138, 22.244], [4.318, 5.485, 15.701], [8.261, 3.244, 16.063], [8.348, 5.773, 23.72], [10.099, 4.473, 23.349], [4.851, 1.889, 22.247], [4.851, 5.77, 23.716], [10.094, 5.457, 19.635], [8.431, 1.573, 20.127], [1.335, 2.878, 18.336], [8.472, 8.09, 18.178], [6.597, 9.722, 23.346], [6.601, 4.477, 23.347], [8.304, 4.338, 19.608], [6.56, 0.292, 19.606], [6.597, 8.249, 21.954], [1.376, 4.317, 19.878], [1.348, 1.887, 22.248], [1.356, 6.878, 20.09], [1.347, 8.578, 23.769], [8.346, 0.52, 23.723], [4.847, 8.14, 18.404], [10.058, 0.262, 19.585], [10.096, 9.724, 23.347], [3.099, 2.999, 21.962], [10.099, 2.999, 21.961], [8.345, 8.579, 23.766], [4.852, 3.33, 23.773], [4.803, 9.543, 19.974], [8.269, 8.258, 16.173], [4.832, 6.857, 20.096], [5.002, 2.32, 16.393], [4.845, 0.52, 23.719], [10.099, 8.249, 21.957], [3.098, 8.25, 21.957], [6.715, 1.823, 18.311], [8.348, 7.137, 22.241], [3.136, 5.423, 19.714], [3.114, 9.356, 17.984], [4.848, 7.138, 22.242], [3.1, 4.473, 23.349], [6.384, 4.319, 17.8], [1.349, 5.769, 23.717], [3.094, 6.745, 18.167], [6.608, 5.54, 19.566], [10.119, 6.836, 18.166], [3.14, 1.476, 18.05], [1.363, 8.148, 18.402], [4.825, 8.106, 16.207], [8.349, 3.33, 23.773], [10.092, 1.64, 18.078], [10.096, 5.721, 21.761], [8.223, 9.598, 19.537], [8.349, 1.887, 22.248], [10.253, 4.158, 18.008], [1.348, 3.327, 23.776], [3.091, 0.472, 21.762], [1.373, 9.601, 19.892], [3.098, 5.722, 21.762], [10.094, 0.471, 21.763], [3.091, 0.194, 19.665], [4.848, 8.578, 23.77], [6.596, 0.472, 21.762], [8.449, 2.947, 18.089], [4.807, 1.623, 20.078], [1.345, 0.519, 23.721], [6.6, 5.722, 21.759], [6.601, 3.0, 21.959], [3.097, 9.725, 23.347], [6.47, 6.3, 14.78], [1.498, 3.333, 16.129], [7.818, 6.466, 13.041], [1.525, 7.526, 16.277], [10.224, 9.351, 18.045], [1.351, 1.629, 20.046], [2.334, 5.492, 16.402], [3.721, 0.228, 14.41], [10.17, 7.981, 15.572], [0.316, 8.498, 12.261], [6.213, 4.025, 15.508], [9.894, 0.186, 12.203], [3.066, 2.664, 14.949], [9.775, 3.269, 14.4], [4.412, 0.073, 16.428], [0.253, 3.67, 11.982], [4.86, 3.082, 13.83], [5.982, 9.815, 17.836]]}, "structure_after_r2SCAN": {"cell_angstrom": [10.5, 10.5, 29.0], "elements": "O O O O O O O O O O Si O O Si O Si O Si Si Si O O Si O Si Si O O O O O O O O O Si Si Si Si O O O O Si Si Si Si O O O O O O Si O Si Si Si O Si Si O O O Si O O O O O O O Hf O O Hf O O O Hf Hf O Hf O Hf Hf Hf Hf O Hf O O Hf O O O Hf Hf Hf O O O O O O O O O O O O Hf Hf O Hf Hf O O O Hf O O Hf O O O O O Hf O O O O O O Hf O O Hf O O O O Hf O O Dy O O O Dy O Hg O Dy O Hg Hg Dy Hg O O", "tags": "000000101001100110010111001110000001011111110011010100101011101010111111111211222211112211212122112222211112221211221211111121212122122122112222111111111111111111", "positions_angstrom": [[5.554, 1.892, 6.2], [6.562, 4.452, 5.692], [10.26, 9.547, 7.637], [0.335, 1.472, 8.756], [4.855, 10.169, 7.564], [3.696, 0.195, 5.224], [0.94, 4.087, 9.868], [0.95, 10.071, 5.311], [10.051, 5.687, 12.517], [6.982, 8.707, 7.665], [5.445, 3.518, 6.494], [4.148, 7.226, 13.654], [4.95, 9.332, 12.417], [2.313, 3.588, 6.128], [0.058, 5.784, 7.903], [4.259, 6.397, 9.429], [2.121, 6.092, 12.555], [0.138, 5.9, 6.288], [1.889, 1.726, 8.36], [5.013, 6.656, 14.913], [4.656, 7.613, 8.47], [2.845, 5.741, 8.867], [3.73, 6.411, 12.326], [7.932, 4.176, 10.009], [2.177, 0.62, 5.684], [10.296, 10.442, 8.966], [5.996, 3.032, 11.192], [2.179, 9.563, 12.267], [8.557, 2.15, 11.533], [8.821, 9.131, 5.607], [3.919, 3.954, 6.036], [5.776, 3.847, 8.084], [0.394, 7.495, 5.939], [2.238, 0.575, 7.292], [6.264, 9.827, 5.424], [6.285, 9.188, 11.505], [7.304, 8.705, 6.052], [3.614, 10.167, 12.725], [1.191, 5.476, 9.146], [6.738, 6.725, 17.84], [8.858, 0.134, 9.733], [5.688, 5.603, 9.676], [3.879, 7.081, 10.882], [2.736, 1.974, 11.148], [7.601, 5.665, 6.134], [6.919, 4.729, 8.888], [8.648, 0.535, 11.302], [7.052, 7.846, 11.904], [7.612, 5.646, 7.757], [3.338, 3.446, 11.442], [9.173, 5.46, 5.688], [4.968, 4.005, 19.52], [2.057, 3.175, 7.675], [10.387, 9.056, 6.095], [0.755, 9.681, 10.074], [5.102, 0.3, 6.08], [4.8, 3.61, 12.109], [5.566, 8.991, 8.43], [1.302, 1.795, 11.853], [0.671, 9.512, 11.67], [7.548, 3.433, 11.436], [7.103, 7.134, 5.597], [4.798, 5.197, 12.378], [1.957, 2.213, 5.261], [0.726, 6.584, 11.84], [1.336, 4.87, 5.778], [5.867, 9.39, 9.955], [7.665, 4.305, 12.79], [3.817, 1.043, 11.916], [0.81, 6.653, 10.255], [2.865, 1.572, 9.607], [7.262, 10.451, 11.863], [4.963, 2.553, 18.043], [3.115, 3.77, 17.69], [8.519, 6.513, 19.659], [1.452, 6.775, 21.896], [4.347, 5.223, 15.408], [8.216, 2.784, 15.828], [8.451, 5.409, 23.372], [10.202, 4.11, 23.0], [4.954, 1.526, 21.899], [4.954, 5.406, 23.368], [10.2, 5.122, 19.293], [8.527, 1.214, 19.743], [1.43, 2.519, 18.128], [8.589, 7.688, 17.795], [6.7, 9.358, 22.998], [6.704, 4.113, 22.999], [8.398, 3.996, 19.378], [6.645, -0.099, 19.275], [6.7, 7.886, 21.606], [1.466, 3.953, 19.59], [1.451, 1.524, 21.9], [1.444, 6.519, 19.732], [1.45, 8.215, 23.421], [8.45, 0.156, 23.375], [4.962, 7.803, 18.096], [10.148, -0.135, 19.215], [10.2, 9.36, 22.999], [3.203, 2.635, 21.614], [10.202, 2.636, 21.612], [8.449, 8.215, 23.418], [4.955, 2.966, 23.425], [4.92, 9.193, 19.66], [8.494, 7.625, 15.53], [4.957, 6.493, 19.743], [5.057, 2.053, 16.058], [4.948, 0.156, 23.37], [10.202, 7.885, 21.609], [3.202, 7.887, 21.608], [6.743, 1.45, 17.991], [8.451, 6.774, 21.893], [3.224, 5.079, 19.378], [3.236, 9.044, 17.703], [4.951, 6.774, 21.894], [3.203, 4.11, 23.001], [6.537, 3.955, 17.512], [1.452, 5.405, 23.369], [3.194, 6.423, 17.851], [6.696, 5.196, 19.225], [10.258, 6.457, 17.759], [3.203, 1.158, 17.722], [1.49, 7.82, 18.072], [4.9, 7.853, 15.974], [8.453, 2.967, 23.425], [10.204, 1.275, 17.746], [10.199, 5.357, 21.413], [8.338, 9.216, 19.142], [8.452, 1.523, 21.9], [10.324, 3.774, 17.706], [1.451, 2.964, 23.428], [3.194, 0.108, 21.414], [1.444, 9.261, 19.53], [3.202, 5.359, 21.414], [10.197, 0.108, 21.415], [3.198, -0.139, 19.35], [4.951, 8.214, 23.422], [6.699, 0.108, 21.414], [8.465, 2.564, 17.948], [4.872, 1.267, 19.723], [1.449, 0.155, 23.373], [6.703, 5.358, 21.411], [6.704, 2.637, 21.611], [3.2, 9.361, 22.999], [6.488, 6.06, 14.608], [1.529, 3.124, 15.563], [8.033, 6.561, 13.232], [1.778, 7.316, 15.96], [10.308, 8.972, 17.633], [1.455, 1.271, 19.727], [2.393, 5.228, 16.09], [3.524, -0.01, 14.306], [10.444, 7.634, 15.228], [0.209, 8.061, 12.28], [6.329, 3.782, 15.144], [9.918, -0.053, 12.156], [3.206, 2.351, 14.553], [10.044, 2.933, 15.122], [4.495, -0.219, 16.181], [0.237, 3.731, 11.93], [5.017, 2.929, 13.566], [6.134, 9.449, 17.515]]}, "notes_on_the_results": {"known_limit": "Where our DFT code holds a lanthanide's 4f shell in the core, it uses pslibrary's PAW files with an added f projector. That projector was set by agreement with VASP, so a repeat in VASP isn't wholly independent. "}, "run_times": ["melt and quench of 2 cells with the learned potential PET-MAD, 64 runs (162 atoms): 2,277 to 5,205 s each on 4 vCPUs (AMD EPYC, Intel Xeon).", "r²SCAN relaxation in our DFT code, 122 runs (162 atoms): 187 to 1,549 s each on 16 vCPUs (AMD EPYC, Intel Xeon).", "HSE06 single point in our DFT code, 3 runs (162 atoms): 560 to 1,473 s each on 16 vCPUs (AMD EPYC, Intel Xeon)."]}